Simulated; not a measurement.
{"formula": "Ca(NH2SO3)2·4H2O", "space_group": "C2/c", "property": "orbital make-up of the electronic states", "method": {"name": "r²SCAN+rVV10, with Löwdin's projections of the states", "program": "our DFT code", "known_error": "In our tests on 61 crystals, our DFT code and VASP agreed within 0.05 eV on a centre and 1 point on a share nine times in ten, but another choice of orbitals often changes a share by 10 to 60% of itself, and typically moves a centre by 0.1 eV, or by 0.3 for an early metal's d and 0.7 for a metal's p."}, "notes": ["Our DFT code projects the states on free atoms' orbitals, made orthogonal by Löwdin's method, and our own script averages over energy, so counts and shares are approximate.", "A shell's centre is the mean energy of the middle 80% of its filled states, over all its element's atoms, and its marks are the means around their 10% and 90% points. Its count includes its share of the bonds, so a formally empty shell has one too.", "What a shell has below the lowest energy that is counted, as in the 2s bands of N, O and F, is left out, so its count can be short.", "Energies are from the valence-band top, and states are counted down to −12 eV. A shell may have gaps between its marks, so its centre is a mean and needn't be a level. Weight in a distant band can pull a mark far out, and the centre too.", "The shares of the highest filled and the lowest empty state are means over any states that are degenerate with them. Those within 0.3 eV can differ, since a flatter band nearby can outweigh that state.", "The empty d shell of Ca is projected on for the shares, and not for the counts.", "The d shell of Ca is wide enough to take in part of the neighbours' states, so its weight in the filled states can be too high.", "The remaining notes are on the crystal's structure and ground state.", "The gap in r²SCAN+rVV10 is typically 20 to 30% too narrow, by our tests."], "caution": "Some of these results are doubtful; see the notes after them.", "values": {"filled_shells": {"N 2p": {"electrons_per_atom": 4.3, "centre_eV": -4.23, "lower_mark_eV": -8.6, "upper_mark_eV": -0.1}, "H 1s": {"electrons_per_atom": 0.4, "centre_eV": -7.15, "lower_mark_eV": -8.7, "upper_mark_eV": -4.2}, "S 3p": {"electrons_per_atom": 1.3, "centre_eV": -6.64, "lower_mark_eV": -8.1, "upper_mark_eV": -4.2}, "O 2p": {"electrons_per_atom": 5.0, "centre_eV": -3.53, "lower_mark_eV": -7.5, "upper_mark_eV": -1.1}}, "shares_within_0.3_eV_of_the_valence_band_top_percent": {"N 2p": 63, "O 2p": 32, "the rest": 4}, "shares_within_0.3_eV_of_the_conduction_band_bottom_percent": {"H 1s": 39, "O 2p": 3, "S 3p": 1, "N 2p": 1, "the rest": 57}, "shares_of_the_highest_filled_state_percent": {"N 2p": 63, "O 2p": 31, "the rest": 5}, "shares_of_the_lowest_empty_state_percent": {"H 1s": 38, "O 2p": 2, "the rest": 59}}, "structure": {"cell": {"a": 11.687, "b": 7.492, "c": 11.261, "beta": 99.22}, "sites": [["Ca", "4e", 0, 0.0654, 0.25], ["N", "8f", 0.138, 0.3963, 0.7908], ["H", "8f", 0.0491, 0.3136, 0.4635], ["H", "8f", 0.0718, 0.3733, 0.101], ["H", "8f", 0.0853, 0.1214, 0.9932], ["H", "8f", 0.1408, 0.3094, 0.861], ["H", "8f", 0.1691, 0.4783, 0.3106], ["H", "8f", 0.1909, 0.0169, 0.9542], ["S", "8f", 0.1866, 0.3033, 0.6798], ["O", "8f", 0.02, 0.2702, 0.0889], ["O", "8f", 0.1179, 0.0754, 0.9245], ["O", "8f", 0.1252, 0.1334, 0.6602], ["O", "8f", 0.1582, 0.4275, 0.5773], ["O", "8f", 0.1874, 0.226, 0.2945]], "relaxed_in": "r²SCAN+rVV10", "starting_structure": "a calculated one from the Materials Project"}, "ground_state": {"method": "r²SCAN+rVV10", "program": "our DFT code", "energy_above_hull_meV_per_atom": 65, "magnetic_order": "none"}, "notes_on_the_results": {"notes": ["The rest of the states lies in shells that aren't named, such as most elements' outer s, or in no orbital, as between the atoms. At the conduction-band bottom it is so large that the named shells are a poor description. Most metals' empty p shells aren't projected on, so their neighbours' counts and shares take in part of that weight."]}, "run_times": {"this_property": ["Our DFT code, r²SCAN+rVV10 single point with density of states, 2 runs (54 atoms, 48 k-points, 405-point k-mesh for the density of states): 76 s to 1.7 min each on 16 vCPUs (AMD EPYC).", "Of these, the runs added for the analysis of the shells (methods run: r²SCAN+rVV10) used 27 vCPU-minutes.", "Of these, the runs added for the analysis of the band edges (methods run: r²SCAN+rVV10) used 20 vCPU-minutes.", "A calculation may also rest on runs that weren't added for it."]}}